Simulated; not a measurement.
{"formula": "CaSnN2", "space_group": "I-42d", "property": "spin–orbit splittings at the band edges", "method": {"name": "r²SCAN with spin–orbit coupling", "program": "dft", "known_error": "In our tests on 11 semiconductors with no atom heavier than tellurium, r²SCAN's split-off energies were typically 5% under the measured ones (in Carrier and Wei, arXiv:cond-mat/0403409), while its gaps are usually too narrow, and its spin splittings have had only one test against measurement (Sakano et al., arXiv:1205.3005)."}, "notes": ["The bands, and so the gap, were made self-consistent with spin–orbit coupling, with no atom moved.", "The remaining notes are on the crystal's structure and ground state.", "The gap in r²SCAN is typically 20 to 30% too narrow, by our tests."], "values": {"r²SCAN_gap_without_the_coupling_eV": 1.71, "r²SCAN_gap_with_the_coupling_eV": 1.71, "valence_top_at": "Γ", "conduction_bottom_at": "Γ", "valence_spin_splitting_meV": 0, "valence_spin_splitting_coefficient_α_eV_Å": "under 0.05", "conduction_spin_splitting_meV": 0, "conduction_spin_splitting_coefficient_α_eV_Å": "under 0.05"}, "measured": ["Measured on CaSnN2 (R-3m): band gap 2.3 eV (UV-vis diffuse reflectance)."], "structure": {"cell": {"a": 5.647, "c": 7.919}, "sites": [["Ca", "4a", 0, 0, 0], ["Sn", "4b", 0, 0, 0.5], ["N", "8d", 0.2964, 0.25, 0.125]], "relaxed_in": "r²SCAN", "starting_structure": "a calculated one from the Alexandria database"}, "ground_state": {"method": "r²SCAN", "program": "dft", "energy_above_hull_meV_per_atom": 48, "magnetic_order": "none"}, "notes_on_the_results": {"notes": ["Without the coupling, neither edge is a threefold level that lies clear of the other bands, so no split-off energy is given.", "Spins at the valence edge: the band's two branches lie within 1 meV of each other. Near Γ they have no splitting that is linear in k, or one with a coefficient under 0.05 eV Å. The fit gives about 0.020, which is too small to be resolved here.", "Spins at the conduction edge: the band's two branches lie within 1 meV of each other. Near Γ they have no splitting that is linear in k, or one with a coefficient under 0.05 eV Å. The fit gives about 0.005, which is too small to be resolved here.", "The remaining notes are on the crystal's structure and ground state.", "The crystal lies 48 meV per atom above another structure of this formula, one from Alexandria in space group R-3m."]}, "run_times": {"this_property": ["r²SCAN+SOC single point with band energies (8 atoms, 75 k-points, with a search for the band edges over many further k-points): 13 s on 16 vCPUs (AMD EPYC)."]}}